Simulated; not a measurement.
{"formula": "MgPd5In2", "space_group": "I4/mmm", "property": "electric field gradients and quadrupole couplings", "method": {"name": "r²SCAN", "program": "our DFT code", "known_error": "In our tests on 74 crystals, 83 quadrupole couplings of various elements lay typically 10% from the measured ones, and within 25% four times in five, though small ones can be far off."}, "notes": ["The gradients are for atoms at rest. Vzz is the tensor's principal value of largest size. A coupling is the size of eQVzz/h, for the isotope's tabulated quadrupole moment Q (Stone, IAEA, INDC(NDS)-0833, 2021). A site's number counts its element's sites in the structure's order.", "Spin–orbit coupling is left out, which can move the gradients at and beside In. In our tests it moved some heavy elements' by next to nothing, and Bi's in Bi₂Se₃ by over half."], "caution": "Some of these results are doubtful; see the notes after them.", "structure": {"cell": {"a": 4.681, "c": 11.946}, "sites": [["Mg", "2a", 0, 0, 0], ["Pd", "2b", 0, 0, 0.5], ["Pd", "8g", 0, 0.5, 0.1247], ["In", "4e", 0, 0, 0.2573]], "relaxed_in": "r²SCAN", "starting_structure": "a calculated one from the Alexandria database"}, "values": {"sites": {"Mg": {"Vzz_1e21_V_per_m2": 0.22, "asymmetry": 0.0, "isotope": "25Mg", "quadrupole_coupling_size_MHz": 1.06, "highest_NQR_line_MHz": 0.317}, "Pd1": {"Vzz_1e21_V_per_m2": 1.8, "asymmetry": 0.0, "isotope": "105Pd", "quadrupole_coupling_size_MHz": 28.7, "highest_NQR_line_MHz": 8.6}, "Pd2": {"Vzz_1e21_V_per_m2": 4.68, "asymmetry": 0.16, "isotope": "105Pd", "quadrupole_coupling_size_MHz": 74.6, "highest_NQR_line_MHz": 22.3}, "In": {"Vzz_1e21_V_per_m2": -1.76, "asymmetry": 0.0, "Vzz_axis": "along c (towards a neighbouring Pd)", "isotope": "115In", "quadrupole_coupling_size_MHz": 32.9, "highest_NQR_line_MHz": 5.48}}}, "ground_state": {"method": "r²SCAN", "program": "our DFT code", "energy_above_hull_meV_per_atom": 63, "magnetic_order": "none"}, "notes_on_the_results": {"notes": ["By Löwdin's projections, In's p orbital along the axis of Vzz holds 0.81 electrons, and the two across it 0.72 each on average. These counts move charge from anions to cations, so they compare only between sites with like neighbours, and to about 0.03 electron. In our tests an imbalance of under 0.2 electron followed the gradient poorly.", "The gradient at Pd1 and Pd2 is what is left of large parts that cancel. In our repeats of gradients over 0.3 × 10²¹ V/m² that passed our other checks, our DFT code's and VASP's sizes differed by over a quarter at 3 of 36 sites of Pd and 12 of 55 of Pt.", "At Mg, Pd1 and Pd2, a coarser mesh of k-points may change the gradient by up to a quarter, or by 0.04 × 10²¹ V/m² where it is small."]}, "run_times": {"this_property": ["Our DFT code, r²SCAN single point with electric field gradients (8 atoms, 3,087 k-points): 7 s on 16 vCPUs (AMD EPYC).", "Our DFT code, r²SCAN single point with electric field gradients (8 atoms, 1,600 k-points): 45 s on 4 vCPUs (Intel Xeon).", "Our DFT code, r²SCAN single point (8 atoms, 864 k-points): 32 s on 4 vCPUs (Intel Xeon).", "Together these used 7.0 vCPU-minutes."]}}